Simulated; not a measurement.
{"formula": "BaGeSi3O9", "space_group": "P-6c2", "property": "point defect", "of": {"defect": "La on Ba's site"}, "method": {"name": "HSE06 supercell at one k-point, with the atoms held where r²SCAN left them after a search in PBEsol, and corrected for its size", "program": "VASP 6.6.1, with our DFT code for the band gap and the permittivities, and pydefect 0.10.1 for the correction", "known_error": "Twenty donors' levels were 0.13 eV from measured ones on average, but the eight deeper than 0.1 eV were 0.3 off and the worst 1.2."}, "notes": ["Charges from +1 to −1 were calculated, in a supercell of 84 atoms whose images lie 9.6 Å apart. There, at one mean-value k-point, away from Γ, VASP relaxed twelve defect structures with PBEsol, and then, with r²SCAN, the best at each charge that the defect held. A relaxation stops, often at its first step in the second functional, once it is predicted to gain under 4 meV more in the first or 8 meV in the second, and that gain is counted. One that runs out of steps may have up to 50 meV left. The size correction (after Kumagai and Oba) uses a static permittivity of 7.6 to 8.5 by axis.", "This La has its usual valence at a charge of +1, so at −1 the last electrons may be trapped on the host's atoms beside it. Only the nearest neighbours are listed, so longer bonds may be left out.", "The remaining notes are on the crystal's structure and ground state.", "The gap in r²SCAN is typically 20 to 30% too narrow, by our tests."], "caution": "Some of these results are doubtful; see the notes after them.", "values": {"host_band_gap_eV": 6.0, "stable_charges": [1, -1], "transition_levels": [{"charges": "+1/-1", "above_valence_band_eV": 4.9, "below_conduction_band_eV": 1.1}]}, "structure": {"cell": {"a": 6.599, "c": 9.572}, "sites": [["Ba", "2a", 0, 0, 0], ["Ge", "2c", "1/3", "2/3", 0], ["Si", "6k", 0.4529, 0.039, 0.25], ["O", "6k", 0.4075, 0.2635, 0.25], ["O", "12l", 0.1013, 0.4281, 0.1097]], "relaxed_in": "r²SCAN", "starting_structure": "a calculated one from the Materials Cloud three-dimensional crystals database, as copied in the data set Massive Atomic Diversity"}, "ground_state": {"method": "r²SCAN", "program": "our DFT code", "energy_above_hull_meV_per_atom": 0, "magnetic_order": "none"}, "notes_on_the_results": {"notes": ["VASP then ran HSE06 on three of the defect's structures and on the perfect cell, with the atoms held. Those are the states that were stable in r²SCAN or might become so, with any other spin that lay lowest in PBEsol but that neither of the two could hold, and the hybrid hasn't tested any other charge. The valence-band top is the perfect cell's highest level, moved by r²SCAN's step from its k-point to the true top, and the gap of 6.0 eV is HSE06's by our DFT code.", "As the Fermi level rises through the gap, the defect's charge goes from +1 to −1. (+1/−1) lies 4.90 eV above the valence-band top and 1.10 eV below the conduction-band bottom. It takes more than one electron at once (negative U), and there the charge 0 lies 0.14 eV higher.", "Counting from the valence-band top, the study from r²SCAN's energies, in the same gap, has (+1/−1) at 4.94 eV.", "At a charge of +1, it has 12 O at 2.56 to 3.45 Å, where Ba had 12 O at 2.76 to 3.36 Å. At a charge of −1, it has 10 O at 2.18 to 3.49 Å, where Ba had 12 O at 2.76 to 3.36 Å (of which 2 O are now 3.90 to 4.19 Å away), and one O atom has moved 1.1 Å towards the defect's site.", "Where La has a partly filled d or f shell, its levels are less sure, since its structures and spins come from semilocal functionals, and a hybrid too can misplace such a shell. At a charge of −1 the extra electrons spread widely from each of the search's usual starting structures that settled in PBEsol, whose conduction band lies too low. So four distorted starting structures were relaxed again at a k-point where that band lies 0.82 eV higher. The lowest structure that kept those electrons localised was relaxed in r²SCAN at the usual k-point, and kept them there too.", "HSE06 often makes so wide a gap too narrow, by a few tenths of an eV or, in the widest, by over 2 eV, so levels may lie further from one edge or both than is given, and one just inside the true gap may be missed."]}, "run_times": {"this_property": ["Our DFT code, r²SCAN single point (28 atoms, 48 k-points): 13 s on 4 vCPUs (AMD EPYC).", "Our DFT code, HSE06 single point with band energies (28 atoms, 18 k-points, bands at 1 k-point): 77 s on 16 vCPUs (AMD EPYC).", "Our DFT code, r²SCAN single point with band energies (28 atoms, 75 k-points, bands at 4 k-points): 19 s on 4 vCPUs (AMD EPYC).", "Our DFT code, r²SCAN DFPT Γ-point phonons, permittivity and Born charges with their ground state (28 atoms, 48 k-points, further k-points of its own for the field's response): 85 s on 16 vCPUs (AMD EPYC).", "pydefect, finite-size charge corrections, 14 runs: 2 to 3 s each on 4 vCPUs, summing to 29 s.", "Its runs, timed or not, include those on the perfect crystal, and the semilocal search for the defect's structures."]}}